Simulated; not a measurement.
{"subject": "Diffusion of one Ni adatom on Pt(111) under 3% of biaxial compression", "series": ["Adatoms on Pt(111) under 3% of biaxial compression, in which the adatom changes", "Ni adatoms on Pt(111), under strain, in which the biaxial strain changes"], "substrate": "The cell has Pt₆₄ and one adatom, in 10.77 × 10.77 Å at 60°, and is 22.3 Å high. It was cut from the fcc crystal (a = 3.926 Å in r²SCAN+rVV10), with close-packed rows along x, and its lowest 32 atoms are held. The clean slab was relaxed in each semilocal method, also from one random shake, which found nothing lower by over 0.02 eV. No other reconstruction was tried, whatever the real face does.", "method": {"r²SCAN+rVV10": "Plane-wave PAW in the DFT code, with a cutoff of 570 eV (the middle of a smooth one), 3 × 3 k-points centred on Γ, Gaussian smearing of 0.15 eV extrapolated to zero, and a dipole correction. Spin is collinear, with a free moment. Each site and saddle is converged to 0.03 eV/Å on DFT's own forces, and each saddle's DFT curvature along its path is negative or nearly zero, unless a doubt says otherwise. Forces had an SCF tolerance of 1e-6 eV an atom, which is looser than the default. Each energy had the default, and the program's search for lower electronic states.", "PBEsol": "Converged in the same way at its own lattice constant (-0.2%), with a cutoff of 420 eV. Its points began at r²SCAN+rVV10's, and it had no search of its own for other sites or paths.", "RPBE": "Converged in the same way at its own lattice constant (+1.7%), with a cutoff of 420 eV. Its points began at r²SCAN+rVV10's, and it had no search of its own for other sites or paths.", "search": "The learned potential PET-OMat-S v1.0.0, corrected to this case's 17 r²SCAN+rVV10 points, proposed the structures. From 6 unlike places it found 2 sites and traced 1 path between sites, and 4 exchanges with one surface atom, of which DFT followed the lowest if it came within about 0.6 eV of the hops. Every energy here is DFT's, but which sites a saddle joins, and the stability of each point in other directions, rest on that corrected potential. An exchange that DFT didn't follow can still end far below the adatom's lowest site.", "left_out": "The energies have no zero-point or thermal part, and no spin–orbit coupling. The cell is neutral, and the surface has no defects but those named."}, "known_errors": ["No measurement on a strained, capped, alloyed or partly covered metal was compared. Against 87 measured barriers on flat faces, mostly of metals, r²SCAN+rVV10's median error is 26% (0.08 eV), more often too high than too low, which misses our mark of 20%. Between cases that share an adatom or a substrate and differ by over 0.1 eV, it has the right order in 169 of 186 pairs, with a mean error of 47% of the mean difference. The measurements have errors too, and those of different laboratories sometimes differ severalfold. On the 67 that all three have, the median errors are 25% in r²SCAN+rVV10, 26% in PBEsol and 19% in RPBE.", "Against 26 measured adsorption energies of metal atoms, nearly all on metals, r²SCAN+rVV10's median error is 26% (0.53 eV; always guessing the measured median gives 15%), and it binds too strongly in 21. That misses our mark of 10%.", "A harder search from other starts, begun on another potential, was made for 24 random cases of this sort. It changed none of 31 barriers by over 0.03 eV, and 2 more had a value in only one of the searches. Rearranged structures are only met by chance, and it met one over 0.1 eV below the usual search's lowest in 1 of those cases. In one its lowest site was 1.6 eV (20%) higher.", "In 15 random cases on flat metals, two more layers with a finer k-mesh and more vacuum changed barriers by a mean of 0.01 eV (2% of their mean size) and at most 0.03 eV, and adsorption energies by a mean of 0.04 eV (1% or less of their mean size) and at most 0.14 eV. In 1 case the larger cell gave no barrier. In one more the two cells' lowest sites were unlike structures, 2.8 eV apart.", "In 11 random cases on flat metals, a wider cell changed barriers by a mean of 0.01 eV (3% of their mean size) and at most 0.07 eV, and adsorption energies by a mean of 0.04 eV (1% of their mean size) and at most 0.11 eV. In one more the two cells' lowest sites were unlike structures, 1.1 eV apart."], "meanings": "An adsorption energy is from the clean slab and the free atom, and is negative where the atom binds. A barrier for hopping is the highest saddle on the lowest route that was found from the adatom's lowest site to a copy of it, less that site's energy. A structure counts as rearranged, and not as a site, if an atom of the slab has left its place, or if the adatom lies over 2 Å below where it would touch the slab from above (by covalent radii).", "doubts": ["Some of these results are doubtful; see the notes after them."], "energies_eV": {"barrier for hopping, in the easiest direction": {"r²SCAN+rVV10": 0.216, "PBEsol": 0.216, "RPBE": 0.197}, "adsorption energy": {"r²SCAN+rVV10": -4.114, "PBEsol": -4.285, "RPBE": -3.306}}, "agreement_between_methods": ["The barrier for hopping spans 0.019 eV among these 3 methods, or 9% of their mean size.", "The adsorption energy spans 0.979 eV among these 3 methods, or 25% of their mean size.", "They agree on the sign of each energy that more than one of them gives."], "rates_per_second": {"about": "At 25, 100, 250 and 400 °C, for crossing one copy of that saddle from the site that its barrier counts from, by transition-state theory with no tunnelling or recrossing. Every method takes r²SCAN+rVV10's prefactors, which treat the adatom alone, on a held slab, as a quantum harmonic oscillator. The prefactors haven't been checked against measurements, and an error of 0.1 eV in a barrier changes a rate 49-fold at 25 °C and 5.6-fold at 400 °C.", "hopping, in the easiest direction": {"prefactor": "3.1e12, 3.1e12, 3.1e12, 3.1e12 (from vibrations of 3.9, 3.9 and 7.3 THz at the site, and 4.9 and 7.3 THz across the saddle)", "r²SCAN+rVV10": "7.0e8, 3.8e9, 2.6e10, 7.5e10", "PBEsol": "7.0e8, 3.8e9, 2.6e10, 7.5e10", "RPBE": "1.5e9, 6.8e9, 3.9e10, 1.0e11", "fastest_over_slowest": "2.1, 1.8, 1.5, 1.4"}}, "routes_in_r²SCAN+rVV10": {"barrier for hopping, in the easiest direction": "Routes of this height span the whole plane. On the corrected potential one of them has 2 moves, of 1.6 and 1.6 Å, and advances by (-2.7, 0.0) Å."}, "sites_and_saddles_in_r²SCAN+rVV10": {"lowest site": {"place": "an fcc hollow (above no atom of the second layer)", "nearest_neighbours_A": "3 Pt at 2.43", "height_over_the_clean_slab's_outermost_atom_A": 1.91, "most_displaced_atom_of_the_slab": "Pt, by 0.08 Å", "adatom's_Bader_charge_e": 0.55, "adatom's_Hirshfeld_moment_muB": 1.31, "cell's_moment_muB": 2.0, "change_in_the_work_function_eV": -0.77, "atoms_around_the_adatom_A": "Ni 0.00 0.00 0.00; Pt 0.00 1.59 -1.83; Pt 1.38 -0.79 -1.84; Pt -1.38 -0.79 -1.84; Pt 2.70 1.56 -1.91; Pt 0.00 -3.12 -1.91; Pt -2.70 1.56 -1.91"}, "saddle of the hop": {"energy_over_the_lowest_site_eV": 0.216, "place": "a bridge", "nearest_neighbours_A": "2 Pt at 2.37, 1 Pt at 2.83, 1 Pt at 2.84", "height_over_the_clean_slab's_outermost_atom_A": 1.86, "most_displaced_atom_of_the_slab": "Pt, by 0.22 Å", "adatom's_Bader_charge_e": 0.56, "adatom's_Hirshfeld_moment_muB": 1.31, "cell's_moment_muB": 1.93, "change_in_the_work_function_eV": -0.7, "adatom's_rough_share_of_the_motion_along_the_path": 0.86, "atoms_around_the_adatom_A": "Ni 0.00 0.00 0.00; Pt 0.70 -1.23 -1.91; Pt -0.71 1.22 -1.91; Pt 1.99 1.15 -1.65; Pt -2.00 -1.15 -1.66; Pt 0.67 3.51 -1.87; Pt 3.38 -1.17 -1.87; Pt -0.69 -3.51 -1.87; Pt -3.39 1.16 -1.87"}, "other site 1": {"energy_over_the_lowest_site_eV": 0.025, "place": "an hcp hollow (above an atom of the second layer)", "nearest_neighbours_A": "3 Pt at 2.43", "height_over_the_clean_slab's_outermost_atom_A": 1.91, "most_displaced_atom_of_the_slab": "Pt, by 0.08 Å", "adatom's_Bader_charge_e": 0.56, "adatom's_Hirshfeld_moment_muB": 1.35, "cell's_moment_muB": 2.11, "change_in_the_work_function_eV": -0.77, "atoms_around_the_adatom_A": "Ni 0.00 0.00 0.00; Pt 0.00 -1.59 -1.84; Pt -1.38 0.79 -1.84; Pt 1.38 0.79 -1.84; Pt 0.00 3.12 -1.91; Pt 2.70 -1.56 -1.91; Pt -2.70 -1.56 -1.91"}}, "clean_surface": {"work_function_eV": {"r²SCAN+rVV10": 5.86, "PBEsol": 5.83, "RPBE": 5.59}, "top_layer's_d_band_centre_from_the_Fermi_level_eV": {"r²SCAN+rVV10": {"Pt": -2.46}}}, "free_atom": {"moment_muB": {"r²SCAN+rVV10": 2.0, "PBEsol": 2.0, "RPBE": 2.0}}, "notes_on_the_results": {"doubts": ["For the clean slab, the program warned in r²SCAN+rVV10 that it couldn't rule out a lower magnetic state."]}, "run_times": ["r²SCAN+rVV10 relaxation of a bulk metal in the DFT code (1 atoms): 10 s on 8 vCPUs (AMD EPYC).", "r²SCAN+rVV10 relaxation of a clean slab (64 atoms): 1,157 s on 16 vCPUs (AMD EPYC).", "search for sites and paths on the learned potential PET-OMat-S v1.0.0 (65 atoms): 1,114 s on 8 vCPUs (AMD EPYC).", "r²SCAN+rVV10 single points that steer the search in the DFT code, 6 runs (65 atoms): 13 to 18 s each on one H100.", "search for sites and paths on the learned potential PET-OMat-S v1.0.0, corrected to the DFT points so far, 3 runs (65 atoms): 71 to 148 s each on 8 vCPUs (AMD EPYC, Intel Xeon).", "r²SCAN+rVV10 points that settle a minimum, and its search for lower states, in the DFT code, 2 runs (65 atoms): 42 to 45 s each on one H100.", "r²SCAN+rVV10 points that settle a saddle, and its search for lower states, in the DFT code (65 atoms): 78 s on one H100.", "r²SCAN+rVV10 single point of a clean slab, with the search for lower states, in the DFT code (64 atoms): 2,560 s on 16 vCPUs (Intel Xeon).", "r²SCAN+rVV10 states of a free atom in the DFT code (1 atoms): 123 s on 8 vCPUs (AMD EPYC).", "r²SCAN+rVV10 single points for the adatom's vibrations in the DFT code, 2 runs (65 atoms): 42 to 56 s each on one H100.", "PBEsol relaxation of a bulk metal in the DFT code (1 atoms): 7 s on 8 vCPUs (AMD EPYC).", "PBEsol relaxation of a clean slab, 2 runs (64 atoms): 22 to 291 s each on 16 vCPUs (AMD EPYC, Intel Xeon 6975P-C).", "PBEsol single point of a clean slab, with the search for lower states, in the DFT code (64 atoms): 291 s on 16 vCPUs (AMD EPYC 9755).", "PBEsol states of a free atom in the DFT code (1 atoms): 58 s on 8 vCPUs (AMD EPYC).", "PBEsol points that settle a minimum, and its search for lower states, in the DFT code, 2 runs (65 atoms): 35 s each on one H100.", "PBEsol points that settle a saddle, and its search for lower states, in the DFT code (65 atoms): 48 s on one H100.", "RPBE relaxation of a bulk metal in the DFT code (1 atoms): 8 s on 8 vCPUs (AMD EPYC).", "RPBE relaxation of a clean slab, 2 runs (64 atoms): 16 to 419 s each on 16 vCPUs (AMD EPYC, Intel Xeon 6975P-C).", "RPBE single point of a clean slab, with the search for lower states, in the DFT code (64 atoms): 223 s on 16 vCPUs (AMD EPYC).", "RPBE states of a free atom in the DFT code (1 atoms): 18 s on 8 vCPUs (AMD EPYC).", "RPBE points that settle a minimum, and its search for lower states, in the DFT code, 2 runs (65 atoms): 22 to 28 s each on one H100.", "RPBE points that settle a saddle, and its search for lower states, in the DFT code (65 atoms): 30 s on one H100."]}